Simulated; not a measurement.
{"step": "SiHF3* → SiHF2* + F*", "face": "NiSi₂(111)", "about": "Part of a network of reactions for the thermal atomic layer deposition of NiSi2 on itself. The slab was cut from the crystal at rev-vdW-DF2's lattice (a = 5.437 Å), and is 10.9 Å thick, with its lowest 50% of atoms held and Si outermost. In rev-vdW-DF2 it had the lowest surface energy of 18 endings of 9 low-index faces that aren't polar, each in its smallest cell, at chemical potentials midway between those of the film's equilibria with its two neighbouring solids. In rev-vdW-DF2's tests of this slab with Cl, CO and an adatom, a finer k-mesh than the energies' moved an energy of adsorption by up to 0.02 eV (2.5%), a wider cell (where the site was the same) by 0.009 eV (1.1%), and more held layers by 0.01 eV (1.2%), where the percentages are of those energies' mean size.", "method": "Plane-wave PAW DFT in our DFT code. rev-vdW-DF2 made the structures and vibrations, from starts that learned potentials proposed, and r²SCAN+rVV10, optB88-vdW and RPBE are single points on those structures. optB88-vdW is close kin to rev-vdW-DF2, so their agreement shows little, and RPBE has no dispersion, so it binds large fragments too weakly. A star marks what is adsorbed. Each fragment is alone in its cell on a clean face, where a film that grows is crowded and rough. Energies are electronic, with no zero-point energy unless they say so. The slab is Ni36Si72, with its lowest 54 atoms held, in a cell of 1.15 nm² by 30 Å, with a dipole correction. Its k-mesh is 2×2 shifted for structures and 3×3 shifted for energies, which are extrapolated from a Gaussian smearing of 0.2 eV. Each energy had a search for lower electronic states. rev-vdW-DF2's also tested for a magnet, and the other methods have spin only where it found one. Wavenumbers are with the slab held still, so by the reduced mass the stretch of a bond to one of its atoms is too low, by up to about half where that atom is much the lighter. Reactants and products are each at their lowest found, and apart, from runs that aren't among those timed here. For a metal complex that any cycle doses, a whole silane, H2, O2, O3 and N2O, that is only among the forms in which it lands from the gas. Free molecules and solids were relaxed in rev-vdW-DF2 too, in cells and meshes of their own, and each method has one cutoff for them and the slab. Atoms count as bonded within 1.22 times the sum of their covalent radii plus 0.1 Å, and hollows of different stacking aren't told apart.", "search": "The learned potential PET-MAD began 18 scans and 40 guesses with the bonds half made, and refined the lowest, which it also tried at 24 other places. Another learned potential climbed from 32 copies of the lowest tops. DFT tried 4 of the lowest paths, and a lower one may exist. Moves between sites and conformers are taken to be faster than the step. One calculator jumped between all these structures, which is the likely cause of any warning on its trajectory's energy.", "known_errors": ["Against 15 barriers of small molecules on Ru, Rh, Ir and NiAl, derived from measurements (three are those of functionals that match molecular beams, one of them RPBE), the mean absolute error was 0.41 eV (46% of the mean size) in rev-vdW-DF2, 0.50 (55%) in r²SCAN+rVV10, 0.35 (39%) in optB88-vdW and 0.16 (18%) in RPBE. On average rev-vdW-DF2 put the 7 from the gas 0.56 eV (77%) too low, the 5 splittings on the surface 0.29 eV (31%) too low and the 3 recombinations 0.28 eV (22%) too high. In rev-vdW-DF2, 29 differences between them of over 0.2 eV (0.87 on average) were 58% off, and 86% had the right sign. So rev-vdW-DF2 missed our pass mark (0.2 eV and 25%, with differences under 50% off and 85% right in sign). RPBE met it. Trends between faces are barely tested. No measured case had a halogen, a precursor or a large ligand, or was on Mo or a silicide.", "A random 162 steps were searched again on PET-MAD alone, about three times as hard and from another seed. In rev-vdW-DF2 its top was over 0.1 eV lower (about 14% of a typical barrier) in 24, and that much higher in 11. Only 10 of the lower ones were converged saddles that lead to the products, and those were at most 0.5 eV lower.", "As a test of the program alone, VASP made r²SCAN+rVV10 single points on the same structures for 1099 steps of smaller fragments without spin. Its barriers differed from our DFT code's by a mean 0.004 eV (0.6% of their mean size), and by at most 0.03."], "outcome": "The top is a saddle that was converged on DFT's forces, with a negative curvature along its mode. DFT relaxations from its two sides gave the structures before and after it. Those could stop at 0.05 eV/Å, so either may be a shelf and no true minimum.", "top_above_the_reactants_eV": {"rev-vdW-DF2": 1.07, "r²SCAN+rVV10": 1.11, "optB88-vdW": 1.11, "RPBE": 1.37, "range": "0.30 eV, 26% of their mean size (0.04 eV without RPBE)"}, "top_above_the_free_molecule_eV": {"rev-vdW-DF2": 0.87, "r²SCAN+rVV10": 0.88, "optB88-vdW": 0.84, "RPBE": 1.45, "range": "0.61 eV, 60% of their mean size (0.04 eV without RPBE)", "signs": "agree"}, "reaction_energy_eV": {"rev-vdW-DF2": -0.45, "r²SCAN+rVV10": -0.57, "optB88-vdW": -0.46, "RPBE": -0.31, "range": "0.26 eV, 58% of their mean size (0.12 eV without RPBE)", "signs": "agree"}, "rates": {"about": "By transition-state theory, at kT/h over the highest in free energy of the top and the two sides, with no tunnelling, diffusion or count of equivalent paths. Where two fragments meet, a constant is per site, and is to be multiplied by both coverages. The adsorbate's atoms vibrate harmonically on a rigid slab, with imaginary modes and those under 50 cm⁻¹ raised to that, which understates the entropy of what is loosely bound.", "°C": [200, 300, 400], "forward": {"rev-vdW-DF2_zero_point_change_to_the_top_eV": -0.05, "rev-vdW-DF2_prefactor_over_the_top_at_300_°C_per_s": "3.2e+11", "log10_rate_constant_per_s": {"rev-vdW-DF2": [0.7, 2.6, 3.9], "r²SCAN+rVV10": [0.3, 2.2, 3.6], "optB88-vdW": [0.2, 2.2, 3.6], "RPBE": [-2.5, 0.0, 1.7], "range": [3.2, 2.6, 2.2], "range_without_RPBE": [0.5, 0.4, 0.3]}}, "backward": {"rev-vdW-DF2_zero_point_change_to_the_top_eV": -0.02, "rev-vdW-DF2_prefactor_over_the_top_at_300_°C_per_s": "2.1e+12", "log10_rate_constant_per_s": {"rev-vdW-DF2": [-3.6, -0.8, 1.1], "r²SCAN+rVV10": [-5.3, -2.2, 0.0], "optB88-vdW": [-4.2, -1.3, 0.7], "RPBE": [-5.3, -2.2, -0.1], "range": [1.7, 1.4, 1.2], "range_without_RPBE": [1.7, 1.4, 1.1]}}, "from_the_gas": {"about": "Of an ideal gas that is trapped at every collision, and then either leaves or takes this step, on 15 sites a nm².", "collisions_per_site_and_s_at_10_Pa": [8700.0, 7900.0, 7300.0], "log10_chance_per_collision": {"rev-vdW-DF2": [-12.8, -11.1, -9.8], "r²SCAN+rVV10": [-12.9, -11.2, -9.9], "optB88-vdW": [-12.6, -10.9, -9.6], "RPBE": [-19.0, -16.2, -14.2], "range": [6.4, 5.3, 4.6], "range_without_RPBE": [0.3, 0.3, 0.3]}}}, "in_rev-vdW-DF2": {"apart": {"SiHF3*": "no bond to the slab", "F*": "F to 1 Si", "SiHF2*": "Si to 1 Si"}, "along_the_path": {"before": {"eV_against_the_top_on_the_structures_mesh": -1.04, "parting_Si2–F4_Å": 1.59, "bonded": "no bond to the slab"}, "top": {"eV_against_the_top_on_the_structures_mesh": 0.0, "parting_Si2–F4_Å": 1.81, "bonded": "Si to 1 Si; F to 1 Si"}, "after": {"eV_against_the_top_on_the_structures_mesh": -0.92, "parting_Si2–F4_Å": 3.05, "bonded": "Si to 1 Ni and 2 Si; F to 1 Si"}}, "at_the_top": {"bonds_to_the_slab_Å": {"Si2–Si(s)": [2.8], "F4–Si(s)": [1.98]}, "own_bonds_Å": {"F1–Si2": 1.6, "Si2–H3": 1.5, "Si2–F4": 1.81, "Si2–F5": 1.61}, "bader_charge_e": -0.42, "bader_charges_e": {"F1": -0.84, "Si2": 2.78, "H3": -0.62, "F4": -0.89, "F5": -0.85}, "work_function_eV": {"clean": 4.74, "with_it": 5.31}, "largest_move_of_a_slab_atom_Å": 0.09, "wavenumbers_cm-1": "158i 38 54 57 107 187 239 288 363 417 736 761 846 879 2042", "structure_Å": "F1 0.00 0.00 3.29; Si2 -0.51 1.08 2.23; H3 0.64 2.02 2.03; F4 -1.92 0.06 1.73; F5 -1.53 2.09 2.97; Si(s) 0.87 0.03 0.03; Si(s) -2.88 0.03 -0.01"}}, "notes": ["SiHF3* is taken as it lands from the gas, with no full bond from its Si to the slab. A form with one may be much lower, and may be the one in which it lands on another face."], "run_times": ["a search for a fragment's poses with the learned potential PET-MAD (113 atoms): 664 s on 16 vCPUs (AMD EPYC).", "a search for a step's saddles with the learned potential PET-MAD (113 atoms): 3,338 s on 16 vCPUs (AMD EPYC).", "rev-vdW-DF2 search for a saddle and its ends in our DFT code, with the learned potential PET-MAD choosing the steps, 2 runs (113 atoms): 720 to 1,098 s each on 16 vCPUs (AMD EPYC).", "rev-vdW-DF2 relaxation of a slab in our DFT code (108 atoms): 33 s on 16 vCPUs (AMD EPYC).", "rev-vdW-DF2 single point on a slab in our DFT code, with a search for lower electronic states, 3 runs (108 to 113 atoms): 26 to 905 s each on 16 vCPUs (AMD EPYC, Intel Xeon).", "r²SCAN+rVV10 single point on a slab in our DFT code, with a search for lower electronic states, 2 runs (108 to 113 atoms): 154 to 360 s each on 16 vCPUs (AMD EPYC, Intel Xeon).", "optB88-vdW single point on a slab in our DFT code, with a search for lower electronic states, 2 runs (108 to 113 atoms): 47 to 78 s each on 16 vCPUs (AMD EPYC).", "RPBE single point on a slab in our DFT code, with a search for lower electronic states, 2 runs (108 to 113 atoms): 34 to 53 s each on 16 vCPUs (AMD EPYC).", "searches for saddles and their ends with a learned potential, and not DFT (113 atoms): 28 s on one shared H100.", "rev-vdW-DF2 force constants of an adsorbate by finite differences in our DFT code (113 atoms): 1,588 s on 16 vCPUs (Intel Xeon)."]}